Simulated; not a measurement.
{"formula": "Ag2ZrSeS2", "space_group": "C2/m", "property": "refractive index and optical absorption", "method": {"name": "r²SCAN by independent particles, moved to HSE06's gap, without excitons, local fields, phonons or spin–orbit coupling", "program": "dft", "known_error": "In our tests on 54 crystals with direct gaps over 1.2 eV, it missed the refractive index measured below the gap by 3% on average, while Abbe numbers were about a quarter too high, and absorption near the edge was often only half the measured."}, "notes": ["The onsets share the error of HSE06's gap. In our tests on nine compounds of Cu with an early transition metal, HSE06 was usually too wide, by 0.3 eV on average, and in two such oxides of Ag it was within 0.25.", "Coordinates of k are in the reciprocal axes of the conventional cell.", "The remaining notes are on the crystal's structure and ground state.", "r²SCAN puts Cu's and Ag's filled d levels too high, so such a compound's gap is typically 0.6 to 1.1 eV too narrow, and can close."], "caution": "Some of these results are doubtful; see the notes after them.", "structure": {"cell": {"a": 19.573, "b": 3.894, "c": 7.227, "beta": 90.34}, "sites": [["Ag", "4i", 0.024, 0, 0.1871], ["Ag", "4i", 0.3045, 0, 0.5083], ["Zr", "4i", 0.3524, 0, 0.9356], ["Se", "4i", 0.2392, 0, 0.1983], ["S", "4i", 0.1029, 0, 0.8711], ["S", "4i", 0.4197, 0, 0.654]], "relaxed_in": "r²SCAN", "starting_structure": "a calculated one from the Open Quantum Materials Database"}, "values": {"refractive_index_at_long_wavelengths": 2.84, "electronic_permittivity": 8.09, "refractive_index_at_589_nm": 3.45, "refractive_index_at_589_nm_by_polarisation": {"at 8° from a": 3.09, "along b": 3.55, "nearly perpendicular to the ab plane": 3.69}, "birefringence_at_long_wavelengths": 0.156, "birefringence_at_589_nm": 0.598, "abbe_number": null, "onset_of_direct_absorption_at_1_per_μm_eV": 1.84, "onset_above_band_gap_eV": 0.17, "onset_of_direct_absorption_at_10_per_μm_eV": 2.21, "direct_absorption_at_589_nm_per_μm": 4.4, "efficiency_of_an_ideal_solar_cell_0.5_μm_thick_by_direct_absorption_percent": 23.5}, "ground_state": {"method": "r²SCAN", "program": "dft", "energy_above_hull_meV_per_atom": 78, "magnetic_order": "none"}, "notes_on_the_results": {"notes": ["Every transition is moved up by 0.51 eV, which makes the least direct gap 1.79 eV, as in HSE06. The band gap in HSE06 is 1.67 eV, and without phonons nothing is absorbed between the two.", "The transition across r²SCAN's least direct gap, at the zone-boundary point k = (1, 0, 0), is weak: its Kane energy 2|p|²/m is 0.34 eV, as a mean over polarisations. The first transition at that point whose mean Kane energy is 1 eV or more lies 0.45 eV higher.", "Some polarisation reaches 1 per μm at 1.80 eV, and at 1.94 eV all of them do, a spread of 0.13 eV. The first polarisation lies at 7° from a and the last at 15° from c, 68° apart.", "Up to 9 eV, the mean ε₂, smoothed by 0.1 eV, has peaks of 9.6 at 3.3 eV, 8.1 at 4.4 eV and 7.5 at 5.5 eV.", "Light of 589 nm lies above the direct gap, so the index there is the real part of a complex one, which we haven't tested and which can change fast with the wavelength. The mean index rises by 0.1169 from 656 to 486 nm, for an Abbe number of 21.0, which doesn't count, since the crystal absorbs at or near those wavelengths.", "Sunlight (AM1.5G) offers 23.5 mA/cm² above the band gap of 1.67 eV, of which a film 500 nm thick on a mirror, with no reflection at its front, absorbs 18.7 by direct transitions. With only the radiative loss of a perfect absorber with that gap, a film's efficiency would be 23.5%."]}, "run_times": {"this_property": ["HSE06 single point with band energies (12 atoms, 64 k-points, bands at 8 k-points): 35 s on 16 vCPUs (AMD EPYC).", "r²SCAN single point with independent-particle optics (12 atoms, 60 k-points, 30-point k-mesh for the optics, 140 bands, k·p interpolation between the k-points): 53 s on 4 vCPUs (AMD EPYC).", "r²SCAN single point with independent-particle optics (12 atoms, 60 k-points, 1 k-point for the optics, 28 empty bands): 21 s on 4 vCPUs (AMD EPYC).", "Together these used 14 vCPU-minutes."]}}